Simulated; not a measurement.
{"formula": "La4SbTeS2", "space_group": "Imma", "property": "orbital make-up of the electronic states", "method": {"name": "r²SCAN+rVV10, with Löwdin's projections of the states", "program": "our DFT code", "known_error": "In our tests on 61 crystals, our DFT code and VASP agreed within 0.05 eV on a centre and 1 point on a share nine times in ten, but another choice of orbitals often changes a share by 10 to 60% of itself, and typically moves a centre by 0.1 eV, or by 0.3 for an early metal's d and 0.7 for a metal's p."}, "notes": ["Our DFT code projects the states on free atoms' orbitals, made orthogonal by Löwdin's method, and our own script averages over energy, so counts and shares are approximate.", "A shell's centre is the mean energy of the middle 80% of its filled states, over all its element's atoms, and its marks are the means around their 10% and 90% points. Its count includes its share of the bonds, so a formally empty shell has one too.", "Energies are from the Fermi level, and states are counted down to −12 eV, or −17 for La 5d, Sb 5s, Sb 5p, Te 5s, Te 5p and S 3p. A shell may have gaps between its marks, so its centre is a mean and needn't be a level. Weight in a distant band can pull a mark far out, and the centre too.", "Densities of states are of both spins, and are converged to about 5%, except beside narrow peaks and in dips. Those at the Fermi level are averaged over about 0.1 eV, so beside a steep edge they take in its tail.", "The rest of the states lies in shells that aren't named, such as most elements' outer s, or in no orbital, as between the atoms. Most metals' empty p shells aren't projected on, so their neighbours' counts and shares take in part of that weight.", "The d shell of La is wide enough to take in part of the neighbours' states, so its weight in the filled states and at the Fermi level can be too high.", "The f shell of La is empty in the free atom, so its count is mixed in from other states, and its weight in the filled states and at the Fermi level depends much on the projection.", "These states are calculated without spin–orbit coupling, which would split Sb 5p and Te 5p."], "values": {"filled_shells": {"La 5d": {"electrons_per_atom": 2.1, "centre_eV": null, "lower_mark_eV": null, "upper_mark_eV": -0.4}, "La 4f": {"electrons_per_atom": 0.2, "centre_eV": -2.21, "lower_mark_eV": -4.8, "upper_mark_eV": -0.2}, "Sb 5s": {"electrons_per_atom": 1.5, "centre_eV": -9.19, "lower_mark_eV": -9.3, "upper_mark_eV": -8.8}, "Sb 5p": {"electrons_per_atom": 3.7, "centre_eV": -2.31, "lower_mark_eV": -3.2, "upper_mark_eV": -1.7}, "Te 5s": {"electrons_per_atom": 1.6, "centre_eV": -11.97, "lower_mark_eV": -12.0, "upper_mark_eV": -11.9}, "Te 5p": {"electrons_per_atom": 4.4, "centre_eV": -3.68, "lower_mark_eV": -4.7, "upper_mark_eV": -2.8}, "S 3p": {"electrons_per_atom": 4.5, "centre_eV": -4.63, "lower_mark_eV": -5.1, "upper_mark_eV": -3.8}}, "states_at_the_fermi_level_per_eV_per_atom": 0.48, "mean_states_per_eV_per_atom_in_ranges_from_the_fermi_level": {"−1.5 to 0 eV": 0.25, "−0.3 to 0 eV": 0.42, "0 to 0.3 eV": 0.5, "0 to 1.5 eV": 0.99}, "shares_at_the_fermi_level_percent": {"La 5d": 72, "La 4f": 15, "Sb 5p": 3, "Te 5p": 2, "S 3p": 2, "the rest": 5}, "states_at_the_fermi_level_per_eV_per_atom_of_its_element": {"La 5d": 0.69, "La 4f": 0.14, "Sb 5s": 0.002, "Sb 5p": 0.13, "Te 5s": 0.002, "Te 5p": 0.086, "S 3p": 0.043}}, "structure": {"cell": {"a": 8.687, "b": 8.798, "c": 12.373}, "sites": [["La", "8h", 0, 0.0233, 0.7418], ["La", "8i", 0.2336, 0.25, 0.5115], ["Sb", "4a", 0, 0, 0], ["Te", "4c", 0.25, 0.25, 0.25], ["S", "4b", 0, 0, 0.5], ["S", "4d", 0.25, 0.25, 0.75]], "relaxed_in": "r²SCAN+rVV10", "starting_structure": "a calculated one from the Alexandria database"}, "ground_state": {"method": "r²SCAN+rVV10", "program": "our DFT code", "energy_above_hull_meV_per_atom": 41, "magnetic_order": "none"}, "notes_on_the_results": {"notes": ["Part of La 5d lies far down, among the s bands, which pull its lower mark down to −8.5 eV, and can pull its centre too, which comes out at −3.06 eV, so neither is given as a value.", "Within 1.5 eV of the Fermi level the density of states, per eV and atom and averaged over about 0.1 eV, is highest (3.51) at the upper end of that range. Within 1.5 eV of the Fermi level it is lowest (0.054) at −1.35 eV."]}, "run_times": {"this_property": ["Our DFT code, r²SCAN+rVV10 single point with density of states (16 atoms, 5×5×5 k-mesh, 10×10×10 k-mesh for the density of states): 70 s on 16 vCPUs (AMD EPYC)."]}}